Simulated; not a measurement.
{"formula": "C14H14N4S2", "space_group": "P2_1/c", "property": "spin–orbit splittings at the band edges", "method": {"name": "r²SCAN with spin–orbit coupling", "program": "dft", "known_error": "In our tests on 11 semiconductors with no atom heavier than tellurium, r²SCAN's split-off energies were typically 5% under the measured ones (in Carrier and Wei, arXiv:cond-mat/0403409), while its gaps are usually too narrow, and its spin splittings have had only one test against measurement (Sakano et al., arXiv:1205.3005)."}, "notes": ["The bands, and so the gap, were made self-consistent with spin–orbit coupling, with no atom moved.", "The crystal has an inversion, which with time reversal keeps every level twofold, so no band's spins are split.", "Coordinates of k are in the reciprocal axes of the conventional cell."], "caution": "The crystal's structure or ground state is in some doubt; see the notes after the results.", "values": {"r²SCAN_gap_without_the_coupling_eV": 1.89, "r²SCAN_gap_with_the_coupling_eV": 1.89, "valence_top_at": "near k = (0.25, 0, 0.17)", "conduction_bottom_at": "Γ", "valence_spin_splitting_meV": 0, "valence_spin_splitting_coefficient_α_eV_Å": 0, "conduction_spin_splitting_meV": 0, "conduction_spin_splitting_coefficient_α_eV_Å": 0}, "structure": {"cell": {"a": 8.053, "b": 5.26, "c": 16.053, "beta": 94.64}, "sites": [["C", "4e", 0.0829, 0.0629, 0.4933], ["C", "4e", 0.1394, 0.7127, 0.2189], ["C", "4e", 0.27, 0.0997, 0.0464], ["C", "4e", 0.2677, 0.5389, 0.2353], ["C", "4e", 0.2728, 0.5966, 0.6148], ["C", "4e", 0.4049, 0.5534, 0.1881], ["C", "4e", 0.4075, 0.7621, 0.6266], ["H", "4e", 0.0409, 0.2083, 0.0902], ["H", "4e", 0.0307, 0.7925, 0.7546], ["H", "4e", 0.2734, 0.0036, 0.9856], ["H", "4e", 0.2596, 0.1024, 0.784], ["H", "4e", 0.3807, 0.2224, 0.0535], ["H", "4e", 0.5087, 0.0772, 0.6989], ["H", "4e", 0.5121, 0.7491, 0.5883], ["N", "4e", 0.1221, 0.2488, 0.5462], ["N", "4e", 0.1415, 0.6073, 0.6602], ["S", "4e", 0.1999, 0.5299, 0.9176]], "relaxed_in": "r²SCAN+rVV10", "starting_structure": "a measured one from the Crystallography Open Database"}, "ground_state": {"method": "r²SCAN+rVV10", "program": "dft", "energy_above_hull_meV_per_atom": 203, "magnetic_order": "none"}, "notes_on_the_results": {"notes": ["Without the coupling, neither edge is a threefold level that lies clear of the other bands, so no split-off energy is given.", "The remaining notes are on the crystal's structure and ground state.", "Its volume ends 6% smaller than in the measured structure from which it began. The calculation leaves out thermal and zero-point expansion.", "In our tests on crystals of molecules, so narrow a gap in r²SCAN+rVV10 was typically 25 to 40% narrower than HSE06's, which may itself be too narrow."]}, "run_times": {"this_property": ["r²SCAN single point, 2 runs (68 atoms): 5 s (18 k-points) and 11 s (60 k-points) on 16 vCPUs (AMD EPYC).", "r²SCAN single point with band energies, 2 runs (68 atoms, 18 k-points): 14 s (bands at 17 k-points) and 33 s (bands at 43 k-points) on 16 vCPUs (Intel Xeon).", "r²SCAN+SOC single point with band energies (68 atoms, 18 k-points, with a search for the band edges over many further k-points): 40 s on 16 vCPUs (Intel Xeon).", "Together these used 27 vCPU-minutes."]}}